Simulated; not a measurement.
{"formula": "PbVO3Cl", "space_group": "Pnma", "property": "surface energy and band edges", "of": {"face": "(1 0 0)", "termination": "Pb, with O at 0.34 Å beneath it as cut"}, "method": {"name": "r²SCAN+rVV10 on a slab, with HSE06 for the band edges that are marked so", "program": "dft", "known_error": "In our tests on ten faces, ionisation energies were on average 0.4 eV off in HSE06 and 0.8 in r²SCAN, and up to 1.1 and 1.7 too low (MgO), and seven faces' affinities 0.3 and 0.4 eV off on average, and up to 0.9 and 1.2; the surface energy is untested."}, "notes": ["Layers, chains or molecules can stay where the learned potential left them, with forces under the limit, so the outer atoms' moves are unsure.", "The cut breaks only long contacts, 5.4 Pb–Cl (3.28 Å) per nm², for the two new faces together.", "The slab is bare and stoichiometric. A learned potential (PET-OMat) chose its cut and starting positions, from which r²SCAN+rVV10 relaxed it, with its middle held. A reconstruction may have been missed.", "The remaining notes are on the crystal's structure and ground state.", "In our tests on thirteen oxides of pentavalent V, the gap in r²SCAN was from 13% narrower than the measured one to 30% wider, and more often wider."], "values": {"surface_energy_J_per_m2": 0.33, "ionisation_energy_eV": 6.53, "electron_affinity_eV": 4.25, "ionisation_energy_hse06_eV": 6.89, "electron_affinity_hse06_eV": 3.71, "gap_at_face_eV": 2.29, "tensile_surface_stress_averaged_over_directions_N_per_m": -0.4, "outer_atoms_move_out_from_slab_middle_A": {"Pb": -0.18}}, "structure": {"cell": {"a": 10.026, "b": 5.247, "c": 7.093}, "sites": [["Pb", "4c", 0.1743, 0.25, 0.1051], ["V", "4c", 0.0287, 0.25, 0.5684], ["O", "4c", 0.1404, 0.25, 0.7313], ["O", "8d", 0.0894, 0.0061, 0.3875], ["Cl", "4c", 0.3951, 0.25, 0.4461]], "relaxed_in": "r²SCAN+rVV10", "starting_structure": "a measured one from the Crystallography Open Database", "slab": {"atoms": 72, "thickness_A": 30.1, "surface_cell": {"a": 5.25, "b": 7.09, "gamma": 90.0}}}, "ground_state": {"method": "r²SCAN+rVV10", "program": "dft", "energy_above_hull_meV_per_atom": 0, "magnetic_order": "none"}, "notes_on_the_results": {"notes": ["The values leave out spin–orbit coupling, which takes the crystal's gap from 2.29 to 2.26 eV, and can move both band edges."]}, "run_times": {"this_property": ["The learned potential PET-OMat, first guess at the structure, which DFT may not use (24 atoms): 10 s on 4 vCPUs (AMD EPYC).", "The learned potential PET-OMat, screening and relaxations of candidate slabs, 3 runs (at most 128 atoms): from 3.7 min (1 face) to 17 min (13 faces) on 16 vCPUs (AMD EPYC), summing to 27 min.", "r²SCAN+rVV10 relaxation in a fixed cell, 6 runs (cell with vacuum): from 33 s (72 atoms, 12 k-points, 4 steps) to 61 s (72 atoms, 8 k-points, 6 steps) on 16 vCPUs (AMD EPYC), summing to 4.1 min.", "r²SCAN+rVV10 single point, 8 runs (cell with vacuum): from 11 s (48 atoms, 3 k-points) to 36 s (48 atoms, 8 k-points) on 16 vCPUs, summing to 3.0 min.", "r²SCAN+rVV10 single point, 4 runs: from 15 s (24 atoms, 36 k-points) to 37 s (48 atoms, 6 k-points, cell with vacuum) on 4 vCPUs, summing to 93 s.", "r²SCAN+rVV10 single point with band energies, 3 runs (72 atoms, cell with vacuum): from 49 s to 69 s (both of those: 8 k-points, bands at 18 k-points) on 16 vCPUs (AMD EPYC), summing to 2.9 min.", "r²SCAN+rVV10 single point with band energies, 2 runs (24 atoms, bands at 1 k-point): 12 s (16 k-points) and 21 s (32 k-points) on 4 vCPUs.", "HSE06 single point with band energies (24 atoms, 32 k-points, bands at 1 k-point): 42 s on 16 vCPUs (AMD EPYC).", "HSE06 single point, 3 runs (48 atoms, cell with vacuum): from 51 s (3 k-points) to 77 s (6 k-points) on 16 vCPUs (AMD EPYC), summing to 3.2 min.", "Together these used 11 vCPU-hours.", "These runs were for 3 cuts of its faces together."]}}